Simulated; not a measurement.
{"film": "amorphous Ga₂O₃", "atoms_in_a_cell": {"Ga": 72, "O": 108}, "method": "Plane-wave PAW calculations in our DFT code, on periodic amorphous cells of about 72 metal atoms, which a learned potential quenched and r²SCAN relaxed. The other methods are single points there, and the nuclei are at rest. DD-PBE0 has 1/ε∞ of exact exchange, and HISS is a double range-separated hybrid. DD-RSH-CAM has Thomas and Fermi's range here, counting the d shells, which isn't fitted to ε(q) as the published method's is. In the gaps that share is 0.307 and that range 1.3 Å⁻¹, while for ε∞ DD-PBE0's share is 1.11 over r²SCAN's ε∞ of the cell. The structures are from the one k-point (¼, ¼, ¼), and the levels and masses from a 2×2×2 mesh that includes Γ. Permittivities are by perturbation theory, with the field on a shifted 2×2×2 mesh. The middle of the smooth cutoff is at 540 eV, or 510 in the hybrids and 570 in TASK, and the ageing's trials were at 330.", "film's_making": "The film is modelled by 8 cubic, periodic and stoichiometric cells of 180 atoms, with no surface and no hydrogen of their own. A learned potential cooled each from a melt, at 10 K/ps from 1,900 to 700 K, at no pressure. r²SCAN relaxed the cells to zero pressure, though a cube keeps a shear stress of about 1 GPa, and aged them: it put a vacancy (neutral, and +2) or a proton at each O, or a hydride beside each metal atom, relaxed, undid that and relaxed again, and kept any form that was over 0.04 eV lower with no O–O or metal–metal bond. A wider search can still find lower ones. A sputtered or ALD film isn't made so, and its structure may differ.", "definitions": "The gap is from the highest filled level to the lowest empty one. The former is a localised tail state, so it isn't a Tauc gap. An edge's zero is the electrostatic potential within 0.5 Å of the O nuclei, less the free atom's, as a mean. It depends on the PAW datasets, so only changes between films in one method mean anything. Those aren't band offsets, since the zero moves with O's neighbours, as a core level does. The mass is the mean of three at the conduction band's minimum, with no carriers. The ions' part is harmonic and at fixed strain, and one soft mode can raise it greatly, so a film's is its cells' median. A metal atom is bonded to each O within 2.65 Å for In, 2.4 for Ga and 2.5 for Zn. The number of atoms that a state is spread over is the inverse of the sum of their shares' squares. Bragg strength is the mean of the three largest |⟨exp(ik·r)⟩|², and crystal-like atoms are counted by Steinhardt's q₆, each for the more ordered of the cations and the anions. A cell that passed 0.35 or 25% was dropped.", "known_errors": "In one cell of InGaZnO₄, Γ alone gave gaps within 0.05 eV (1.1%) of this mesh's in r²SCAN, TASK, HSE06, PBE0, DD-RSH-CAM and G₀W₀, and finer meshes raised r²SCAN's ε∞ by 0.4%. G₀W₀'s gap there, at Γ, was 21% wider from HSE06 than from r²SCAN. Before any ageing, eight cells of InGaZnO₄ that were three times as large had mean gaps at Γ 11 ± 4% narrower in r²SCAN and 7 ± 2% in HSE06 than eight of this size (with standard errors). So the gap isn't converged in size, probably since a larger cell holds a deeper tail state. In r²SCAN those cells were 1.3 ± 0.8% denser, and their mean bonds 0.1 to 0.2% longer. For ten cells drawn at random across the films, r²SCAN in VASP (at 600 eV, with its own PAW datasets) gave gaps at Γ 1.2 to 2.7% narrower than our DFT code's, and pressures of 0.8 to 1.1 GPa, which our DFT code's stiffnesses turn into 0.8 to 1.2% more volume. With harder datasets, at 750 eV and Γ alone, one of them had −0.6 GPa.", "lab_check": "Against measured films, r²SCAN's densities of InGaZnO₄, In₂O₃ and Ga₂O₃ were 2.3% off and the peaks of six bond lengths 0.9% (root mean squares), within our bars of 5 and 2%. Ten measured gaps, of eight compositions from In:Ga:Zn 1:0:1 to Ga₂O₃, were compared with the nearest of ours. On average HSE06's were 21% too narrow, which misses our bar of 15%, r²SCAN's 56%, TASK's 25% and those of G₀W₀ on r²SCAN 6%, while HISS's were 8% too wide, DD-PBE0's 9% and DD-RSH-CAM's 34%. A measured gap is an extrapolated onset, which leaves out the tail states that set these. HSE06's changes with composition were off by 18% of the measured changes (0.14 eV), within our bar of 50%. With no bar set, for InGaZnO₄ and Ga₂O₃ the root of DD-PBE0's ε∞ was 3 to 5% under the refractive index at 620 to 980 nm, and that ε∞ with the ions' part was 1 and 10% over the static permittivity. The masses and edges weren't checked.", "cell": 5, "structure_in_r²SCAN": {"cube's_side_Å": 12.8654, "positions_Å": ["Ga 9.825 9.327 8.734", "Ga 0.722 3.296 6.453", "Ga 5.348 6.892 11.513", "Ga 6.413 8.842 6.765", "Ga 2.857 4.942 12.353", "Ga 10.612 4.494 5.913", "Ga 1.121 10.828 12.218", "Ga 7.561 4.980 6.616", "Ga 9.350 9.178 12.402", "Ga 10.366 9.412 5.064", "Ga 4.256 1.875 11.969", "Ga 3.820 3.700 2.969", "Ga 5.441 12.384 6.070", "Ga 3.670 4.784 5.939", "Ga 1.991 8.882 4.127", "Ga 10.112 12.753 8.035", "Ga 7.016 1.355 0.751", "Ga 5.301 9.887 3.796", "Ga 4.144 6.898 3.671", "Ga 1.083 1.721 3.712", "Ga 0.405 5.954 10.745", "Ga 7.979 6.477 0.979", "Ga 1.675 8.462 9.018", "Ga 4.333 12.441 1.361", "Ga 5.789 3.588 8.223", "Ga 9.304 7.314 6.910", "Ga 11.428 1.445 1.731", "Ga 1.413 2.883 10.593", "Ga 11.609 4.620 2.839", "Ga 12.091 3.579 12.720", "Ga 8.707 0.137 11.118", "Ga 12.114 7.058 8.124", "Ga 2.744 11.903 4.241", "Ga 11.333 1.559 5.617", "Ga 3.251 7.740 6.670", "Ga 7.423 11.580 8.224", "Ga 9.841 12.338 3.536", "Ga 8.883 3.385 12.850", "Ga 1.487 5.186 2.091", "Ga 3.830 9.945 11.634", "Ga 2.519 11.337 7.186", "Ga 3.148 5.487 9.161", "Ga 2.214 8.008 1.020", "Ga 9.938 6.848 3.418", "Ga 3.186 12.592 10.113", "Ga 6.109 2.626 5.115", "Ga 8.762 2.559 9.709", "Ga 6.831 11.205 0.426", "Ga 0.637 6.125 5.282", "Ga 7.333 7.419 4.174", "Ga 12.481 0.688 11.816", "Ga 6.802 4.920 3.323", "Ga 11.614 3.815 8.917", "Ga 2.888 2.351 8.328", "Ga 0.293 0.808 8.548", "Ga 8.478 9.878 2.490", "Ga 1.928 2.041 1.013", "Ga 6.950 9.474 10.508", "Ga 6.768 12.728 3.473", "Ga 12.163 8.563 11.473", "Ga 9.011 2.489 3.517", "Ga 12.414 10.453 7.377", "Ga 5.881 4.273 0.385", "Ga 12.255 8.933 2.320", "Ga 11.401 11.237 10.491", "Ga 12.713 11.552 4.326", "Ga 5.980 0.913 9.265", "Ga 10.726 6.222 0.171", "Ga 11.315 11.194 1.002", "Ga 4.381 9.846 8.698", "Ga 5.308 8.167 1.203", "Ga 6.155 6.828 8.770", "O 9.102 7.569 4.993", "O 11.856 3.616 7.030", "O 8.361 2.376 1.464", "O 12.085 6.769 12.018", "O 1.517 1.824 7.168", "O 0.405 1.429 2.011", "O 2.682 11.549 11.500", "O 12.791 4.133 1.466", "O 0.357 4.222 11.485", "O 7.620 4.766 0.012", "O 0.810 11.807 7.661", "O 6.805 5.184 8.293", "O 5.847 0.561 1.980", "O 1.774 4.700 5.965", "O 5.303 10.227 10.322", "O 12.693 2.434 9.514", "O 6.062 9.488 2.184", "O 1.065 1.783 12.168", "O 11.001 10.909 8.651", "O 4.530 3.612 4.779", "O 10.553 5.203 4.237", "O 1.787 6.270 0.606", "O 6.722 7.652 10.370", "O 4.978 8.066 7.780", "O 5.980 10.466 7.479", "O 4.183 4.579 7.678", "O 9.765 10.072 1.094", "O 4.136 6.512 5.542", "O 10.521 12.722 1.821", "O 3.840 8.853 4.342", "O 7.623 9.860 12.204", "O 9.938 2.719 5.311", "O 6.070 11.366 4.588", "O 3.722 7.746 2.013", "O 0.339 7.731 10.084", "O 2.065 1.096 9.560", "O 2.121 3.853 9.064", "O 1.210 0.033 4.335", "O 9.869 3.860 9.267", "O 12.146 9.296 0.471", "O 2.701 2.209 3.024", "O 1.137 8.358 2.565", "O 11.191 8.329 3.701", "O 4.477 8.344 12.336", "O 8.179 9.998 9.216", "O 10.182 11.947 11.657", "O 12.044 6.306 6.386", "O 4.777 6.106 9.878", "O 11.356 1.860 12.767", "O 10.444 9.244 10.893", "O 10.690 2.846 2.684", "O 0.037 10.198 10.871", "O 0.347 5.408 3.595", "O 7.533 7.589 7.490", "O 2.377 6.911 8.135", "O 8.391 8.053 2.616", "O 7.013 5.735 5.053", "O 9.282 7.330 12.798", "O 12.401 5.486 9.134", "O 8.671 2.116 11.533", "O 3.650 11.685 8.607", "O 10.354 7.530 8.562", "O 6.242 0.111 7.577", "O 4.997 11.201 0.163", "O 8.478 0.668 3.775", "O 4.647 2.072 8.308", "O 9.797 9.177 6.799", "O 7.517 12.788 12.595", "O 7.285 12.508 9.892", "O 6.447 8.806 4.961", "O 2.583 3.831 1.095", "O 4.655 5.388 12.510", "O 12.449 12.788 10.148", "O 11.337 0.108 4.437", "O 12.832 2.541 4.894", "O 5.489 4.070 2.195", "O 11.830 10.524 5.636", "O 3.399 0.954 0.528", "O 6.796 3.276 6.647", "O 7.610 11.470 2.141", "O 8.378 5.574 2.536", "O 12.218 10.781 2.690", "O 6.481 7.142 0.277", "O 4.691 0.663 10.666", "O 9.615 0.866 9.490", "O 5.785 0.905 4.814", "O 3.038 5.373 3.256", "O 1.699 7.611 5.407", "O 3.024 9.232 9.945", "O 0.167 8.787 7.833", "O 11.593 0.733 7.296", "O 2.921 9.519 7.290", "O 5.830 2.501 12.687", "O 2.277 5.881 10.837", "O 3.582 12.115 5.875", "O 11.021 6.261 1.961", "O 5.897 6.704 3.061", "O 3.168 3.229 11.419", "O 10.418 4.422 12.679", "O 7.401 3.257 3.946", "O 12.755 12.042 0.068", "O 9.411 10.598 3.964", "O 1.523 10.534 4.672", "O 6.929 2.543 9.374", "O 9.328 5.410 6.837", "O 2.205 9.512 0.009", "O 8.831 11.964 7.117", "O 3.781 11.511 2.840"], "greatest_shear_stress_from_being_held_cubic_GPa": 1.6}, "network_in_r²SCAN": {"percent_of_atoms_by_their_number_of_bonds": {"Ga": {"4": 51, "5": 42, "6": 7}, "O": {"2": 5, "3": 87, "4": 8}}, "bonds'_quartiles_Å": {"Ga–O": [1.849, 1.888, 1.941]}, "percent_of_linked_polyhedra_that_share": {"a corner": 88, "an edge": 12, "a face": 0}, "radius_of_a_cell's_widest_void_to_the_nuclei_Å": 2.6, "Bragg_strength": 0.17, "percent_of_crystal-like_atoms": 4, "mean_Bader_charges_e": {"Ga": 1.98, "O": -1.32}}, "edge_states_in_HSE06": {"highest_filled": {"atoms_that_it_is_spread_over": 3, "percent_on": {"Ga": 5, "O": 95}}, "lowest_empty": {"atoms_that_it_is_spread_over": 164, "percent_on": {"Ga": 46, "O": 54}}}, "warnings_on_these_values": ["permittivities: soft_polar_mode"], "values": {"gap, in eV": {"r²SCAN": 2.28, "TASK": 3.46, "HSE06": 3.43, "HISS": 4.48, "DD-PBE0": 4.73, "DD-RSH-CAM": 5.49, "G₀W₀ on r²SCAN": 4.18}, "valence edge against a reference at the O atoms, in eV": {"r²SCAN": -10.11, "TASK": -10.65, "HSE06": -10.91, "HISS": -11.97, "DD-PBE0": -11.75, "DD-RSH-CAM": -12.47}, "conduction edge against a reference at the O atoms, in eV": {"r²SCAN": -7.83, "TASK": -7.19, "HSE06": -7.47, "HISS": -7.49, "DD-PBE0": -7.01, "DD-RSH-CAM": -6.98}, "electron's effective mass, in m₀": {"r²SCAN": 0.286, "TASK": 0.337, "HSE06": 0.301}, "optical permittivity ε∞": {"r²SCAN": 3.56, "DD-PBE0": 3.26}, "ions' part of the static permittivity": {"r²SCAN": 8.1}, "density, in g/cm³": {"r²SCAN": 5.26}, "mean Ga–O bond, in Å": {"r²SCAN": 1.911}, "mean number of bonds of Ga": {"r²SCAN": 4.56}, "mean number of bonds of O": {"r²SCAN": 3.04}}, "ageing_in_r²SCAN": {"trials": 396, "of_which_lowered_the_cell": 0, "lower_forms_taken": 0, "each_cell's_fall_in_energy_eV": [0.0], "like_trials_afterwards_at_random_sites": 24, "falls_of_over_0.04_eV_in_those": []}, "note_on_the_runs": "A run of the ageing, or of its test, holds dozens to hundreds of relaxations, of which only the longest gives the steps and atoms below. A figure in a warning there is one run's.", "run_times": ["anneals by molecular dynamics, and relaxations with a learned potential, and not DFT, 7 runs (180 atoms): 141 to 1,113 s each on one shared H100.", "r²SCAN relaxation of the atoms and the volume, in our DFT code (180 atoms): 13 s on one H200.", "r²SCAN relaxations that age the cell, in our DFT code, 2 runs (179 atoms): 66 to 1,212 s each on one H200.", "permittivities by perturbation theory, in r²SCAN and then DD-PBE0, in our DFT code (180 atoms): 179 s on one H200.", "single points in r²SCAN, TASK, HSE06, HISS, DD-PBE0, DD-RSH-CAM, with the search for lower states, in our DFT code (180 atoms): 208 s on one H200.", "G₀W₀ on r²SCAN, in our DFT code (180 atoms): 42 s on one H200.", "effective masses by perturbation theory, in r²SCAN, TASK and HSE06, in our DFT code (180 atoms): 21 s on one H200.", "r²SCAN relaxations that test the cell's ageing, in our DFT code (179 atoms): 88 s on one H200."]}